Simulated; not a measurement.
{"formula": "Mn3Ta2O8", "space_group": "I4_1/a", "property": "relaxed structure and ground state", "method": {"name": "PBE+U (U = 3.9 eV on Mn)", "program": "dft", "in_general": "The crystal is relaxed with density functional theory in a plane-wave PAW code, using PBE+U, with spin. That is PBE, a GGA functional, with Dudarev's U of 2.4 eV on V, 2.8 eV on Cr, 3.9 eV on Mn, 3.5 eV on Fe, 3.32 eV on Co, 6.2 eV on Ni, 4.38 eV on Mo and 6.2 eV on W. DFT starts from a learned potential's guess (PET-MAD or PET-OMat) where that lies near the starting structure, and from the starting structure too where the guess goes far. A few collinear magnetic orders are tried wherever a moment survives, and the relaxation keeps the starting symmetry unless such an order, or an order of the orbitals, lowers it. All this is at 0 K, for perfectly ordered crystals, without zero-point energy, spin–orbit coupling or long-range dispersion forces. Each U acts on the metal's d orbitals, made orthogonal to its neighbours' orbitals. The values are those that Wang et al. use (2021, Sci. Rep. 11, 15496), but we refitted V's, Cr's and Fe's to measured enthalpies, since theirs act on other orbitals and are too strong on these. With a U the d electrons can settle in several states. So where a magnetic ion's electrons have a choice of orbitals, or a magnet has little or no gap, the DFT code searches for the lowest state within the cell. Where its orbitals have less symmetry than the crystal, the atoms are free to follow.", "caveats": ["The reference energies of O₂, F₂, Cl₂ and each metal with a U, and most values of U, were fitted to measured formation enthalpies, which may have included this crystal's."]}, "values": {"volume_Å3_per_atom": 12.51, "density_g_per_cm3": 6.69, "formation_energy_eV_per_atom": -2.697, "band_gap_eV": 2.88, "least_direct_gap_eV": 2.95, "magnetic_order": "antiferromagnetic", "net_spin_moment_μB_per_formula_unit": 0.0, "largest_atomic_spin_moment_μB": 4.3}, "structure": {"origin_choice": 2, "cell": {"a": 11.432, "c": 9.953}, "sites": [["Mn", "4a", 0, 0.25, 0.125], ["Mn", "4b", 0, 0.25, 0.625], ["Mn", "16f", 0.1094, 0.0471, 0.4034], ["Ta", "16f", 0.076, 0.0528, 0.8704], ["O", "16f", 0.0382, 0.3973, 0.0184], ["O", "16f", 0.0539, 0.3785, 0.4694], ["O", "16f", 0.0638, 0.4471, 0.7569], ["O", "16f", 0.1711, 0.4565, 0.2458]], "relaxed_in": "PBE+U (U = 3.9 eV on Mn)", "starting_structure": "a measured one from the Crystallography Open Database", "before_relaxation": {"space_group": "I4_1/a", "origin_choice": 2, "cell": {"a": 11.213, "c": 9.772}, "sites": [["Mn", "4a", 0, 0.25, 0.125], ["Mn", "4b", 0, 0.25, 0.625], ["Mn", "16f", 0.1206, 0.0479, 0.4031], ["Ta", "16f", 0.0776, 0.0562, 0.8703], ["O", "16f", 0.0371, 0.3971, 0.0187], ["O", "16f", 0.0491, 0.379, 0.4598], ["O", "16f", 0.0589, 0.4478, 0.7507], ["O", "16f", 0.1828, 0.4632, 0.2421]]}}, "measured": ["Measured at 100 K: a = 11.213 Å and c = 9.772 Å (Rickert et al., Inorganic Chemistry, 2015; COD 4343261). The relaxed volume is 5.9% larger. In the measured cell, the relaxed fractional coordinates put every atom within 0.16 Å of its measured place."], "notes_on_the_results": {"notes": ["Relaxed Mn₃Ta₂O₈: space group I4_1/a, 52 atoms in the primitive cell, 12.51 Å³ per atom, 6.69 g/cm³", "Neighbours: Mn1 has 4 O at 2.04 Å [MnO₄ tetrahedron, angles 106 to 117°]. Mn2 has 8 O (4 at 2.22 and 4 at 2.71 Å). Mn3 has 7 O at 2.03 to 2.92 Å. Ta has 6 O at 1.93 to 2.14 Å [TaO₆ octahedron, uneven bonds, angles 74 to 107°]. O1 has 2 Mn at 2.04 and 2.58 Å and 2 Ta at 2.05 and 2.14 Å. O2 has 1 Ta at 1.96 Å and 3 Mn (1 at 2.15, 1 at 2.22 and 1 at 2.39 Å). O3 has 1 Ta at 1.96 Å and 3 Mn (1 at 2.03, 1 at 2.08 and 1 at 2.71 Å). O4 has 2 Ta at 1.93 and 2.02 Å (154° apart) and 2 Mn at 2.74 and 2.92 Å. The shortest Mn–Mn distance is 3.33 Å, Ta–Ta 3.34 Å and Mn–Ta 3.35 Å.", "Formation energy: −2.697 eV per atom, from Mn's fitted energy, bcc Ta (space group Im-3m) and O₂'s fitted energy.", "Magnetism: antiferromagnetic, with no net moment. Spins are opposed in all of the Mn3–Mn3 pairs at 3.33 Å and in all of the Mn2–Mn3 pairs at 3.44 Å. The spins form alternating (001) layers, 2.5 Å apart. The moments within atomic spheres, whose radii are about 0.4 of each atom's shortest bond and so grow with it, are Mn1 ±4.02, Mn2 ±4.30, Mn3 ±4.07 μB.", "This is the lowest state found from 51 collinear starts. On the structure relaxed from parallel spins, rougher runs with fewer k-points give the states these energies in meV per Mn, by the share of pairs that are opposed: this order (all of Mn3–Mn3 at 3.33 Å, all of Mn2–Mn3 at 3.44 Å, all of Mn1–Mn3 at 3.82 Å and none of Mn1–Mn2 at 4.98 Å), −23; all of Mn3–Mn3 at 3.33 Å, all of Mn2–Mn3 at 3.44 Å, none of Mn1–Mn3 at 3.82 Å and all of Mn1–Mn2 at 4.98 Å, −22; all of Mn3–Mn3 at 3.33 Å, half of Mn2–Mn3 at 3.44 Å, none of Mn1–Mn3 at 3.82 Å and half of Mn1–Mn2 at 4.98 Å, −20; parallel, 0. With the full k-points, and relaxed only where that promised a gain, this state lies 23 meV per Mn below parallel spins. Relaxing this order promised next to no gain, so its structure is the one to which the parallel start relaxed. The list leaves out further states, from −19.3 up.", "Occupations of the d shells' natural orbitals, out of 1 for each spin, with U = 3.9 eV on Mn: Mn1, majority 1.00 × 2, 0.98 × 3 and minority 0.08, 0.07 × 2, 0.04, 0.03; Mn2, majority 1.00 × 3, 0.99 × 2 and minority 0.06 × 2, 0.05, 0.03, 0.02; Mn3, majority 1.00 × 2, 0.99 × 2, 0.98 and minority 0.10, 0.06, 0.04, 0.03, 0.02.", "Band gap (PBE+U): 2.88 eV, indirect, from the zone-boundary point k = (0.5, 0, 0.5) to Γ. The least direct gap is 2.95 eV, at Γ. Here k is in the reciprocal axes of the conventional cell."]}, "run_times": {"this_calculation": ["The learned potential PET-OMat, first guess at the structure, which DFT may not use (52 atoms): 11 s on 4 vCPUs (Intel Xeon).", "PBE+U single point, 40 runs (spin-polarised): from 15 s (52 atoms, 3×3×3 k-mesh) to 80 s (52 atoms, 4×4×4 k-mesh) on 16 vCPUs, summing to 19 min.", "PBE+U single point, 15 runs (52 atoms, 16 k-points, spin-polarised, light settings): 22 to 41 s each on 4 vCPUs (AMD EPYC), summing to 7.3 min.", "PBE+U relaxation (52 atoms, 3×3×3 k-mesh, spin-polarised, 9 steps): 62 s on 16 vCPUs (Intel Xeon).", "PBE+U single point with band energies, 2 runs (52 atoms, 4×4×4 k-mesh, spin-polarised): 76 s (bands at 25 k-points) and 1.9 min (bands at 27 k-points) on 16 vCPUs.", "Together these used 6.6 vCPU-hours."]}}